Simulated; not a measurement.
{"formula": "Ag2Au6Zn", "space_group": "P4_2/mnm", "property": "Mössbauer parameters", "of": {"nucleus": "197Au"}, "method": {"name": "r²SCAN", "program": "dft", "known_error": "Those of linear gold(I) were 11 to 38% too small, and those of square-planar gold(III) up to 1.9 mm/s off, most of all where the measured one is near zero."}, "notes": ["Spin–orbit coupling is left out, which can move the gradients at and beside Au. In our tests it moved some heavy elements' by next to nothing, and Bi's in Bi₂Se₃ by over half.", "Where the asymmetry is near 1, the signs and Vzz's axis say little."], "caution": "Some of these results are doubtful; see the notes after them.", "structure": {"cell": {"a": 8.724, "c": 4.037}, "sites": [["Ag", "4f", 0.327, 0.327, 0], ["Au", "4g", 0.3476, 0.6524, 0], ["Au", "8i", 0.0035, 0.6713, 0], ["Zn", "2a", 0, 0, 0]], "relaxed_in": "r²SCAN", "starting_structure": "a calculated one from the Alexandria database"}, "values": {"sites": {"Au1": {"isomer_shift_mm_per_s": null, "quadrupole_splitting_mm_per_s": -0.81, "Vzz_1e21_V_per_m2": -6.69, "asymmetry": 0.97, "Vzz_axis": "at right angles to c"}, "Au2": {"isomer_shift_mm_per_s": null, "quadrupole_splitting_mm_per_s": 0.46, "Vzz_1e21_V_per_m2": 4.27, "asymmetry": 0.38, "Vzz_axis": "at right angles to c"}}}, "ground_state": {"method": "r²SCAN", "program": "dft", "energy_above_hull_meV_per_atom": 17, "magnetic_order": "none"}, "notes_on_the_results": {"notes": ["The parameters are for atoms at rest. Velocities are for the γ ray of 77.3 keV. The splitting has the sign of eQVzz, for the ground level's tabulated quadrupole moment Q of +547 mb (Stone, IAEA, INDC(NDS)-0833, 2021). A site's number counts its element's sites in the structure's order.", "At Au1 the isomer shift comes out as +0.50 mm/s.", "At Au2 the isomer shift comes out as +0.09 mm/s.", "At Au2, a coarser mesh of k-points changes the quadrupole splitting by 0.03 mm/s.", "By Löwdin's projections in the DFT code, Au1's d orbitals hold 9.79 electrons, and dxy + dx²−y² − (dxz + dyz)/2 − dz² is 0.00, with z along the axis of Vzz; Au2's d orbitals hold 9.79 electrons, and dxy + dx²−y² − (dxz + dyz)/2 − dz² is 0.00, with z along the axis of Vzz. These counts move charge from anions to cations, so they compare only between sites with like neighbours, and to about 0.03 electron. A positive imbalance makes Vzz more positive, but uneven p orbitals, which aren't counted, often outweigh it.", "The isomer shift is against a source in Pt, from the density at the nucleus by a straight line that is fitted to the measured shifts of 12 sites. It misses those by nearly a fifth of their range, so the shift isn't given as a value."]}, "run_times": {"this_property": ["r²SCAN single point with electric field gradients (18 atoms, 648 k-points): 2.7 min on 4 vCPUs (Intel Xeon).", "r²SCAN single point with electric field gradients on a coarser k-mesh as a check (18 atoms, 300 k-points): 1.7 min on 4 vCPUs (Intel Xeon).", "r²SCAN single point (18 atoms, 288 k-points): 81 s on 4 vCPUs (Intel Xeon).", "Together these used 23 vCPU-minutes."]}}